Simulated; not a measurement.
{"formula": "ScVAu4", "space_group": "P4/mmm", "property": "Bader charges", "method": {"name": "r²SCAN, with Bader's analysis of the density", "program": "our DFT code", "known_error": "In our tests on over 100 crystals, our DFT code's and VASP's mean charges of an element differed by 0.01 e in the median, and by about 0.3 e at most, in perchlorates, where our DFT code's match a calculation with all the electrons."}, "notes": ["Sites are numbered by element in the order of the structure's list, and are given only where an element's atoms differ by 0.05 e or more.", "A Bader charge is not an oxidation state: in a salt it's usually smaller, and in an alloy it also counts how the atoms share the space.", "Our own script averages the atoms' charges, and gives any maximum of the density on a bond between two like atoms of a non-metal or metalloid to those atoms.", "Electrons between the atoms, as in an electride, count as an atom's unless the density has a maximum there.", "The values leave out spin–orbit coupling.", "The remaining notes are on the crystal's structure and ground state.", "r²SCAN can give a metal moments that are too large, or that the real one lacks, and can choose the wrong order."], "caution": "The crystal's structure or ground state is in some doubt; see the notes after the results.", "structure": {"cell": {"a": 3.486, "c": 8.632}, "sites": [["Sc", "1a", 0, 0, 0], ["V", "1d", 0.5, 0.5, 0.5], ["Au", "2g", 0, 0, 0.3404], ["Au", "2h", 0.5, 0.5, 0.1685]], "relaxed_in": "r²SCAN", "starting_structure": "a calculated one from the Open Quantum Materials Database"}, "values": {"mean_charges_e": {"Sc": 1.7, "V": 1.27, "Au": -0.74}, "charges_of_unlike_sites_e": {"Au1": -0.66, "Au2": -0.82}, "mean_basin_volumes_Å3": {"Sc": 10.1, "V": 10.9, "Au": 21.0}}, "ground_state": {"method": "r²SCAN", "program": "our DFT code", "energy_above_hull_meV_per_atom": 2, "magnetic_order": "antiferromagnetic"}, "notes_on_the_results": {"notes": ["The remaining notes are on the crystal's structure and ground state.", "In its magnetic order, a distortion strains the crystal by up to 1.7%, which is averaged out in the structure that is given."]}, "run_times": {"this_property": ["Our DFT code, r²SCAN single point with Bader charges (12 atoms, 400 k-points, spin-polarised): 26 s on 16 vCPUs (AMD EPYC)."]}}